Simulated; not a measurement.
{"formula": "Ni3Pt", "space_group": "I4/mmm", "property": "orbital make-up of the electronic states", "method": {"name": "r²SCAN, with Löwdin's projections of the states", "program": "our DFT code", "known_error": "In our tests on 61 crystals, our DFT code and VASP agreed within 0.05 eV on a centre and 1 point on a share nine times in ten, but another choice of orbitals often changes a share by 10 to 60% of itself, and typically moves a centre by 0.1 eV, or by 0.3 for an early metal's d and 0.7 for a metal's p."}, "notes": ["Our DFT code projects the states on free atoms' orbitals, made orthogonal by Löwdin's method, and our own script averages over energy, so counts and shares are approximate.", "A shell's centre is the mean energy of the middle 80% of its filled states, over all its element's atoms, and its marks are the means around their 10% and 90% points. Its count includes its share of the bonds, so a formally empty shell has one too.", "Energies are from the Fermi level, and states are counted down to −12 eV. A shell may have gaps between its marks, so its centre is a mean and needn't be a level. Weight in a distant band can pull a mark far out, and the centre too.", "Densities of states are of both spins, and are converged to about 5%, except beside narrow peaks and in dips. Those at the Fermi level are averaged over about 0.1 eV, so beside a steep edge they take in its tail.", "The rest of the states lies in shells that aren't named, such as most elements' outer s, or in no orbital, as between the atoms. Most metals' empty p shells aren't projected on, so their neighbours' counts and shares take in part of that weight.", "These states are calculated without spin–orbit coupling, which would split Pt 5d.", "The remaining notes are on the crystal's structure and ground state.", "r²SCAN can give a metal moments that are too large, or that the real one lacks, and can choose the wrong order."], "structure": {"cell": {"a": 3.629, "c": 7.211}, "sites": [["Ni", "2a", 0, 0, 0], ["Ni", "4d", 0, 0.5, 0.25], ["Pt", "2b", 0, 0, 0.5]], "relaxed_in": "r²SCAN", "starting_structure": "a calculated one from the Materials Project"}, "values": {"filled_shells": {"Ni 3d": {"electrons_per_atom": 8.8, "centre_eV": -2.21, "lower_mark_eV": -4.5, "upper_mark_eV": -0.7}, "Pt 5d": {"electrons_per_atom": 9.0, "centre_eV": -4.08, "lower_mark_eV": -5.8, "upper_mark_eV": -1.1}}, "states_at_the_fermi_level_per_eV_per_atom": 1.16, "mean_states_per_eV_per_atom_in_ranges_from_the_fermi_level": {"−1.5 to 0 eV": 1.65, "−0.3 to 0 eV": 1.02, "0 to 0.3 eV": 1.29, "0 to 1.5 eV": 0.66}, "shares_at_the_fermi_level_percent": {"Ni 3d": 82, "Pt 5d": 11, "the rest": 7}, "states_at_the_fermi_level_per_eV_per_atom_of_its_element": {"Ni 3d": 1.27, "Pt 5d": 0.5}}, "ground_state": {"method": "r²SCAN", "program": "our DFT code", "energy_above_hull_meV_per_atom": 0, "magnetic_order": "ferromagnetic"}, "notes_on_the_results": {"notes": ["Within 1.5 eV of the Fermi level the density of states, per eV and atom and averaged over about 0.1 eV, is highest (2.52) at the lower end of that range. Within 1.5 eV of the Fermi level it is lowest (0.27) at the upper end of that range."]}, "run_times": {"this_property": ["Our DFT code, r²SCAN single point with density of states (4 atoms, 11×11×11 k-mesh, 20×20×20 k-mesh for the density of states, spin-polarised): 20 s on 16 vCPUs (AMD EPYC)."]}}